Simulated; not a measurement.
{"formula": "Sr2Ir3AuGa4", "space_group": "P-4m2", "property": "optical response and colour of a metal", "method": {"name": "r²SCAN", "program": "dft", "known_error": "In our tests on 21 metals, its reflectance near 633 nm missed the measured one by 4 percentage points in the median, but by 19 to 28 in copper, TiN and AuAl₂, and in an earlier test by 38 in VN."}, "notes": ["The spectrum is that of independent particles, without local fields or spin–orbit coupling. The free electrons' damping isn't calculated, but taken as 0.1 eV. The transitions between bands are smeared by 0.1 eV, and their lifetimes, which would smooth peaks and dips, are left out.", "A reflectance is a flat surface's at normal incidence, and the colour is that of its mirror reflection in daylight. They and ε are means over polarisations. The film is free-standing and has that mean ε, and the sunlight is AM1.5G. The sphere is far smaller than the wavelength, and a value for a range is a mean over photon energy.", "The lowest plasmon is taken as the first energy at which ε₁ rises through zero with an ε₂ under 2, or under 5 if that zero is sharp. The strongest peak of energy loss can lie far higher. Over 8 eV ε₁ often grazes zero, so the plasmon can be many eV wide, and another zero could have counted. Its energy hasn't been tested against measurement."], "values": {"unscreened_plasma_energy_of_free_electrons_eV": 3.92, "least_unscreened_plasma_energy_over_polarisations_eV": 3.25, "polarisation_of_plasmon_and_onset": "across c", "lowest_plasmon_eV": 13.09, "interband_onset_eV": null, "reflectance_percent": {"450 nm": 56, "550 nm": 56, "633 nm": 58, "650 nm": 58}, "permittivity_at_633_nm": {"ε1": -5.0, "ε2": 17}, "interband_ε2": {"0.5 eV": 68, "0.75 eV": 65, "1 eV": 44, "1.25 eV": 27, "1.5 eV": 23, "2 eV": 17, "3 eV": 10, "5 eV": 4.4}, "plasmonic_quality_−ε1/ε2_at_633_nm": 0.29, "colour_CIELAB": {"L*": 80, "a*": 3, "b*": 0, "C*": 3}, "sunlight_absorbed_by_an_opaque_piece_percent": 37, "daylight_through_a_10_nm_film_percent": 28, "width_of_hyperbolic_range_eV": 0.0, "absorption_of_a_small_sphere_in_water_um2_per_um3": {"400 to 700 nm": 19, "700 to 1350 nm": 5.1}, "mean_interband_ε2_from_800_to_2500_nm": 45}, "structure": {"cell": {"a": 4.312, "c": 10.447}, "sites": [["Sr", "2g", 0, 0.5, 0.2525], ["Ir", "1a", 0, 0, 0], ["Ir", "2g", 0, 0.5, 0.6267], ["Au", "1b", 0.5, 0.5, 0], ["Ga", "1c", 0.5, 0.5, 0.5], ["Ga", "1d", 0, 0, 0.5], ["Ga", "2g", 0, 0.5, 0.8664]], "relaxed_in": "r²SCAN", "starting_structure": "a calculated one from the Alexandria database"}, "ground_state": {"method": "r²SCAN", "program": "dft", "energy_above_hull_meV_per_atom": 70, "magnetic_order": "none"}, "notes_on_the_results": {"notes": ["The free electrons' plasma energy is 3.92 eV (4.2 across c and 3.3 along c). The plasmon is given for light polarised across c, where the crystal conducts best. That polarisation's ε₁ first rises through zero at 5.41 eV, but with an ε₂ of 4.2 that is too damped to count as a plasmon. With such a loss a zero counts only if its width is under a fifth of its energy, and this one's width is more than that energy. The lowest zero that is sharp, or has little loss, is the plasmon at 13.09 eV.", "For light polarised across c, the ε₂ of the transitions between bands is already over 1 at 0.3 eV, the lowest energy that is looked at, so no onset is given. A clear window, in which it stays under 1 just above the plasmon, is looked for only where the plasmon lies under 5 eV.", "Between 0.5 and 5 eV, a small sphere of it in water absorbs with its most prominent peak at 4.96 eV, where its cross-section for each volume is 78 μm² per μm³ and ε is −0.43 + 4.7i for the polarisation that absorbs most. The sphere's plasmon needs ε₁ near −3.5 and a small ε₂.", "From 0.37 eV to 0.83 eV, ε₁ is negative for one polarisation and positive for another, and that is the widest of several such stretches. But to count as hyperbolic it has to be larger in size than ε₂ in both, and no such range is 0.05 eV wide. Within that stretch it comes nearest at 0.52 eV, where ε is −52 + 81i across c and 40 + 71i along c."]}, "run_times": {"this_property": ["r²SCAN single point with independent-particle optics (10 atoms, 294 k-points, 147-point k-mesh for the optics, 158 bands, k·p interpolation between the k-points): 1.7 min on 4 vCPUs (AMD EPYC)."]}}